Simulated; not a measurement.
{"formula": "MgMnPd2", "space_group": "I4/mmm", "property": "orbital make-up of the electronic states", "method": {"name": "r²SCAN, with Löwdin's projections of the states", "program": "our DFT code", "known_error": "In our tests on 61 crystals, our DFT code and VASP agreed within 0.05 eV on a centre and 1 point on a share nine times in ten, but another choice of orbitals often changes a share by 10 to 60% of itself, and typically moves a centre by 0.1 eV, or by 0.3 for an early metal's d and 0.7 for a metal's p."}, "notes": ["Our DFT code projects the states on free atoms' orbitals, made orthogonal by Löwdin's method, and our own script averages over energy, so counts and shares are approximate.", "A shell's centre is the mean energy of the middle 80% of its filled states, over all its element's atoms, and its marks are the means around their 10% and 90% points. Its count includes its share of the bonds, so a formally empty shell has one too.", "Energies are from the Fermi level, and states are counted down to −12 eV. A shell may have gaps between its marks, so its centre is a mean and needn't be a level. Weight in a distant band can pull a mark far out, and the centre too.", "Densities of states are of both spins, and are converged to about 5%, except beside narrow peaks and in dips. Those at the Fermi level are averaged over about 0.1 eV, so beside a steep edge they take in its tail.", "The remaining notes are on the crystal's structure and ground state.", "r²SCAN can give a metal moments that are too large, or that the real one lacks, and can choose the wrong order."], "caution": "Some of these results are doubtful; see the notes after them.", "values": {"filled_shells": {"Mn 3d": {"electrons_per_atom": 5.4, "centre_eV": -3.64, "lower_mark_eV": -5.1, "upper_mark_eV": -1.9}, "Pd 4d": {"electrons_per_atom": 9.5, "centre_eV": -3.59, "lower_mark_eV": -5.1, "upper_mark_eV": -2.1}}, "states_at_the_fermi_level_per_eV_per_atom": 0.27, "mean_states_per_eV_per_atom_in_ranges_from_the_fermi_level": {"−1.5 to 0 eV": 0.25, "−0.3 to 0 eV": 0.17, "0 to 0.3 eV": 0.47, "0 to 1.5 eV": 0.6}, "shares_at_the_fermi_level_percent": {"Pd 4d": 19, "Mn 3d": 15, "the rest": 66}, "states_at_the_fermi_level_per_eV_per_atom_of_its_element": {"Mn 3d": 0.16, "Pd 4d": 0.1}}, "structure": {"cell": {"a": 4.225, "c": 6.838}, "sites": [["Mg", "2a", 0, 0, 0], ["Mn", "2b", 0, 0, 0.5], ["Pd", "4d", 0, 0.5, 0.25]], "relaxed_in": "r²SCAN", "starting_structure": "a calculated one from the Open Quantum Materials Database"}, "ground_state": {"method": "r²SCAN", "program": "our DFT code", "energy_above_hull_meV_per_atom": 30, "magnetic_order": "antiferromagnetic"}, "notes_on_the_results": {"notes": ["Within 1.5 eV of the Fermi level the density of states, per eV and atom and averaged over about 0.1 eV, is highest (0.91) at +1.40 eV. Within 1.5 eV of the Fermi level it is lowest (0.15) at −0.35 eV.", "The rest of the states lies in shells that aren't named, such as most elements' outer s, or in no orbital, as between the atoms. At the Fermi level it is so large that the named shells are a poor description. Most metals' empty p shells aren't projected on, so their neighbours' counts and shares take in part of that weight."]}, "run_times": {"this_property": ["Our DFT code, r²SCAN single point with density of states (8 atoms, 405 k-points, 2,560-point k-mesh for the density of states, spin-polarised): 12 s on 16 vCPUs (AMD EPYC)."]}}